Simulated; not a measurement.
{"formula": "MgSn3Te4", "space_group": "P4/mmm", "property": "surface energy and work function", "of": {"face": "(1 0 0)", "terminations": ["MgSnTe2, with Sn2Te2 at 2.22 Å beneath it as cut", "Sn2Te2, with MgSnTe2 at 2.22 Å beneath it as cut"]}, "method": {"name": "r²SCAN+rVV10 on a slab", "program": "dft", "known_error": "In our r²SCAN tests, work functions were 0.2 eV too low on average and up to 0.7 (37 faces of 16 crystals), and five elements' mean surface energies within 21% of measurement; compounds' are untested."}, "notes": ["The surface stress is rough: in our test on one face of a metal, it went from 0.8 to 1.9 N/m with the mesh and the thickness.", "The cut breaks 10.9 Sn–Te (3.13 to 3.14 Å) and 3.6 Mg–Te (3.13 Å) bonds per nm², for the two new faces together.", "The slab's two sides differ, so its energy and stress are their means, and any pair of numbers is in the order of the terminations.", "The slab is bare and stoichiometric. A learned potential (PET-OMat) chose its cut and starting positions, from which r²SCAN+rVV10 relaxed it, with its middle held. A reconstruction may have been missed, and no other thickness was tried.", "The values leave out spin–orbit coupling."], "caution": "Some of these results are doubtful; see the notes after them.", "values": {"mean_surface_energy_J_per_m2": 0.43, "work_function_eV": null, "mean_tensile_surface_stress_averaged_over_directions_N_per_m": 0.5, "outer_atoms_move_out_from_slab_middle_A": [{"Mg": -0.59, "Sn": 0.14, "Te": 0.18}, {"Sn": -0.07, "Te": {"least": -0.25, "greatest": 0.09}}]}, "structure": {"cell": {"a": 4.432, "c": 12.427}, "sites": [["Mg", "1a", 0, 0, 0], ["Sn", "1b", 0, 0, 0.5], ["Sn", "2h", 0.5, 0.5, 0.2464], ["Te", "1c", 0.5, 0.5, 0], ["Te", "1d", 0.5, 0.5, 0.5], ["Te", "2g", 0, 0, 0.2389]], "relaxed_in": "r²SCAN+rVV10", "starting_structure": "a calculated one from the Alexandria database", "slab": {"atoms": 24, "thickness_A": 13.3, "surface_cell": {"a": 4.43, "b": 12.43, "gamma": 90.0}}}, "ground_state": {"method": "r²SCAN+rVV10", "program": "dft", "energy_above_hull_meV_per_atom": 32, "magnetic_order": "none"}, "notes_on_the_results": {"notes": ["The crystal has next to no gap, but the slab has one of 0.45 eV, and its Fermi level is taken at the middle of that. So its levels are unreliable, and aren't given as values.", "Another cut of this face gives 0.49 J/m², as the mean of its two sides."]}, "run_times": {"this_property": ["The learned potential PET-OMat, first guess at the structure, which DFT may not use (8 atoms): 11 s on 4 vCPUs (AMD EPYC).", "The learned potential PET-OMat, screening and relaxations of candidate slabs, 3 runs (at most 112 atoms): from 36 s (1 face) to 3.2 min (14 faces) on 16 vCPUs, summing to 4.4 min.", "r²SCAN+rVV10 relaxation in a fixed cell, 5 runs (cell with vacuum): from 10 s (8 atoms, 81 k-points, 4 steps) to 59 s (24 atoms, 27 k-points, 6 steps) on 16 vCPUs, summing to 2.9 min.", "r²SCAN+rVV10 single point, 8 runs: from 11 s (8 atoms, 1,014 k-points) to 64 s (24 atoms, 65 k-points, cell with vacuum) on 16 vCPUs, summing to 4.3 min.", "r²SCAN+rVV10 single point (8 atoms, 169 k-points, cell with vacuum): 32 s on 4 vCPUs (Intel Xeon).", "r²SCAN+rVV10 single point with band energies, 5 runs (cell with vacuum): from 17 s (8 atoms, 169 k-points, bands at 23 k-points) to 64 s (24 atoms, 65 k-points, bands at 21 k-points) on 16 vCPUs (AMD EPYC), summing to 4.0 min.", "Together these used 4.2 vCPU-hours.", "These runs were for 5 cuts of its faces together."]}}